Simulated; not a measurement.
{"material": "Ca₀.₅Pb₀.₅SnO₃/Ba₀.₅Pb₀.₅TiO₃ on SrTiO₃(001)", "family": "junctions of perovskite oxides", "design": {"substrate": "SrTiO3", "face": "001", "first": "Ca0.5Pb0.5SnO3", "second": "Ba0.5Pb0.5TiO3"}, "junction": "Ca₀.₅Pb₀.₅SnO₃/Ba₀.₅Pb₀.₅TiO₃ on SrTiO₃(001)", "structure": "perovskite", "substrate": "SrTiO₃", "face": "(001)", "method": {"program": "dft", "version": "0.2.0 for most permittivities and relaxations of superlattices", "settings": "PAW at 520 eV. Each layer is relaxed in r²SCAN as a strained bulk crystal. Its band edges are those of a dielectric-dependent hybrid, which is PBE0 with its share of exact exchange set once to the inverse of the layer's electronic permittivity in r²SCAN. r²SCAN adds the shifts from a finer k-mesh and from spin–orbit coupling. The potentials at the atoms of an r²SCAN superlattice line up the two layers, whose middles are held while the interfaces relax, and the barriers are the mean of its two interfaces'."}, "check_against_measurements": {"summary": "The barrier for holes was compared with five measured junctions (Schafranek et al., 2011; Treske et al., 2015; Baniecki et al., 2017; Kim et al., 2019; Hoffmann et al., 2026), which are too few for a verdict. Two of the five are photoemission values that their authors think 0.3 and 0.4 eV too small, and two more junctions were left out since laboratories disagree. Its mean error was 0.58 eV in a value, more than the measured values' mean size of 0.34 eV, and 0.43 eV in a change between two junctions, which beats predicting no change (0.73 eV) only through one of the five. Two barriers calculated as 1.1 eV were measured as 0.16 and 0.30 eV, and one calculated as −0.54 eV as 0.15 eV. HSE06, which hadn't been chosen beforehand, did better on the same five, with 0.37 eV in a value and 0.16 eV in a change. The barrier for electrons did worse than predicting no change, with a mean error of 1.2 eV on six junctions, whose values were derived from valence offsets and gaps, or from tunnelling fits that their authors call underestimates (Kim et al., 2017 and 2019; Cho et al., 2021). Alloys and the gaps are unchecked.", "properties": {"barrier for holes": {"bar": "missed, with too few cases, an error in a change of 0.43 eV, against a bar of 0.35 and 0.73 for predicting no change, and an error in a value of 0.58 eV, against a bar of 0.17", "least_change_taken_as_resolved": "0.75 eV"}}, "failed": {"barrier for electrons": "an error in a change of 0.83 eV, against a bar of 0.13 and 0.27 for predicting no change"}}, "warnings": "An alloy is one small ordered cell, the interfaces are undoped, and the atoms don't vibrate. Whether a layer could be grown, or would relax its strain, separate or take another structure, is untested. Each bulk layer keeps a centre of inversion, so a ferroelectric is calculated unpolarised. The superlattice's free planes can polarise. In five junctions with a titanate, barring their moves in the plane changed the r²SCAN line-up by up to 0.05 eV. Relaxed in the DFT code's r²SCAN, eleven alloys' lattice constants lay from 0.1% below to 0.8% above the interpolated ones, so an alloy's strains can be out by that much. Two B cations in equal amounts are in rock-salt order, whose gap may be far from a random alloy's. The layers share an AO plane at one interface and a BO₂ plane at the other, and the barriers are the mean of the two. Those planes leave no charge even where the cations' valences differ, so any electron gas is left out.", "definitions": "The barrier for electrons is the second layer's conduction edge less the first's, and that for holes is the first's valence edge less the second's. Of the four methods, the last is the result, and the only one that the check against measurements speaks of. The substrate only sets the lattice in the plane. Strain is positive under tension, against a lattice that in an alloy is interpolated linearly between calculated ones.", "barriers_from_the_first_layer_into_the_second_eV": {"r²SCAN": {"electrons": -0.864, "holes": 0.177}, "HSE06": {"electrons": -0.641, "holes": 0.087}, "dielectric-dependent hybrid": {"electrons": -0.852, "holes": -0.179}, "that hybrid with spin–orbit coupling": {"electrons": -0.868, "holes": -0.181}}, "calculated_alignment": "straddling (type I)", "layers": [{"material": "Ca₀.₅Pb₀.₅SnO₃", "is_an_ordered_model_of_an_alloy": true, "strains_along_the_cell_vectors_in_the_plane_percent": [-2.68, -2.68], "principal_strains_in_the_plane_percent": [-2.68, -2.68], "strain_along_the_growth_percent": 2.73, "mean_bonds_A": {"Sn–O": 2.05}, "mean_B_O_B_angles_degrees": {"in the plane": 150.2, "across the plane": 156.4}, "electronic_permittivity_r2scan": 4.67, "share_of_exact_exchange": 0.214, "orbitals_of_the_edges_r2scan": {"valence": {"O 2s": 0.007, "O 2p": 0.673, "Sn 5p": 0.01, "Pb 6s": 0.303, "Pb 6p": 0.006}, "conduction": {"O 2s": 0.153, "O 2p": 0.256, "Sn 5s": 0.509, "Ca 4s": 0.026, "Pb 6s": 0.05}}, "gap_eV": {"r²SCAN": 2.443, "HSE06": 3.106, "dielectric-dependent hybrid": 3.533, "that hybrid with spin–orbit coupling": 3.514}, "structure_before_relaxing_A": {"symbols": ["O", "O", "O", "O", "O", "O", "O", "O", "O", "O", "O", "O", "Sn", "Sn", "Sn", "Sn", "Ca", "Pb", "Ca", "Pb"], "cell": [[5.524, 0.0, 0.0], [0.0, 5.524, 0.0], [0.0, 0.0, 8.158804]], "positions": [[1.2429, 1.5191, -0.203972], [4.0049, 1.2429, 0.203972], [1.5191, 4.2811, -0.203972], [4.2811, 4.0049, 0.203972], [0.276197, 0.0, 2.039701], [2.485803, 2.762, 2.039701], [1.2429, 1.5191, 4.283374], [4.0049, 1.2429, 3.87543], [1.5191, 4.2811, 4.283374], [4.2811, 4.0049, 3.87543], [-0.276197, 0.0, 6.119103], [3.038197, 2.762, 6.119103], [0.0, 0.0, 0.0], [2.762, 2.762, 0.0], [0.0, 0.0, 4.079402], [2.762, 2.762, 4.079402], [2.762, 0.0, 2.039701], [0.0, 2.762, 2.039701], [2.762, 0.0, 6.119103], [0.0, 2.762, 6.119103]]}, "structure_after_relaxing_A": {"symbols": ["O", "O", "O", "O", "O", "O", "O", "O", "O", "O", "O", "O", "Sn", "Sn", "Sn", "Sn", "Ca", "Pb", "Ca", "Pb"], "cell": [[5.524, 0.0, 0.0], [0.0, 5.524, 0.0], [0.0, 0.0, 8.246404]], "positions": [[1.119544, 1.637755, 7.959449], [3.819202, 1.064429, 0.355692], [1.704798, 4.459571, 7.890712], [4.404456, 3.886245, 0.286954], [0.461019, -0.030329, 2.061601], [2.415199, 2.960465, 2.061601], [1.119544, 1.637755, 4.410156], [3.819202, 1.064429, 3.76751], [1.704798, 4.459571, 4.478894], [4.404456, 3.886245, 3.836248], [5.062981, 0.030329, 6.184803], [3.108801, 2.563535, 6.184803], [-0.0, -0.0, 0.0], [2.762, 2.762, 0.0], [-0.0, -0.0, 4.123202], [2.762, 2.762, 4.123202], [2.797158, -0.202696, 2.061601], [-0.016722, 2.631169, 2.061601], [2.726842, 0.202696, 6.184803], [0.016722, 2.892831, 6.184803]]}}, {"material": "Ba₀.₅Pb₀.₅TiO₃", "is_an_ordered_model_of_an_alloy": true, "strains_along_the_cell_vectors_in_the_plane_percent": [-1.46, -1.46], "principal_strains_in_the_plane_percent": [-1.46, -1.46], "strain_along_the_growth_percent": 1.21, "mean_bonds_A": {"Ti–O": 1.971}, "mean_B_O_B_angles_degrees": {"in the plane": 179.4, "across the plane": 180.0}, "electronic_permittivity_r2scan": 6.72, "share_of_exact_exchange": 0.149, "orbitals_of_the_edges_r2scan": {"valence": {"O 2p": 0.739, "Pb 6s": 0.26}, "conduction": {"Ti 3d": 0.998}}, "gap_eV": {"r²SCAN": 1.756, "HSE06": 2.552, "dielectric-dependent hybrid": 2.501, "that hybrid with spin–orbit coupling": 2.465}, "structure_before_relaxing_A": {"symbols": ["O", "O", "O", "O", "O", "O", "O", "O", "O", "O", "O", "O", "Ti", "Ti", "Ti", "Ti", "Ba", "Pb", "Ba", "Pb"], "cell": [[5.524, 0.0, 0.0], [0.0, 5.524, 0.0], [0.0, 0.0, 7.999412]], "positions": [[1.2429, 1.5191, -0.199962], [4.0049, 1.2429, 0.199962], [1.5191, 4.2811, -0.199962], [4.2811, 4.0049, 0.199962], [0.276232, 0.0, 1.999853], [2.485768, 2.762, 1.999853], [1.2429, 1.5191, 4.199668], [4.0049, 1.2429, 3.799744], [1.5191, 4.2811, 4.199668], [4.2811, 4.0049, 3.799744], [-0.276232, 0.0, 5.999559], [3.038232, 2.762, 5.999559], [0.0, 0.0, 0.0], [2.762, 2.762, 0.0], [0.0, 0.0, 3.999706], [2.762, 2.762, 3.999706], [2.762, 0.0, 1.999853], [0.0, 2.762, 1.999853], [2.762, 0.0, 5.999559], [0.0, 2.762, 5.999559]]}, "structure_after_relaxing_A": {"symbols": ["O", "O", "O", "O", "O", "O", "O", "O", "O", "O", "O", "O", "Ti", "Ti", "Ti", "Ti", "Ba", "Pb", "Ba", "Pb"], "cell": [[5.524, 0.0, 0.0], [0.0, 5.524, 0.0], [0.0, 0.0, 8.024767]], "positions": [[1.37416, 1.387846, 8.024655], [4.149729, 1.387726, 0.000211], [1.374271, 4.136274, 8.024557], [4.14984, 4.136154, 0.000113], [0.000248, -8.2e-05, 2.006192], [2.761633, 2.762015, 2.006192], [1.37416, 1.387846, 4.012496], [4.149729, 1.387726, 4.012173], [1.374271, 4.136274, 4.012594], [4.14984, 4.136154, 4.012271], [5.523752, 8.2e-05, 6.018575], [2.762367, 2.761985, 6.018575], [-0.0, 0.0, 0.0], [2.762, 2.762, 0.0], [-0.0, 0.0, 4.012384], [2.762, 2.762, 4.012384], [2.762056, -6e-06, 2.006192], [0.000102, 2.761954, 2.006192], [2.761944, 6e-06, 6.018575], [-0.000102, 2.762046, 6.018575]]}}], "superlattice": {"thicknesses_A": {"Ba₀.₅Pb₀.₅TiO₃": 22.1, "Ca₀.₅Pb₀.₅SnO₃": 26.8}, "atoms_held": [1, 3, 6, 8, 11, 14, 17, 20, 23, 26, 29, 31, 34, 36, 39, 42, 45, 48, 51, 53, 56, 59, 63, 66, 70, 73, 76, 79, 82, 85, 89, 92, 95, 98, 102, 105, 108, 111, 115, 118], "structure_before_relaxing_A": {"symbols": ["O", "O", "O", "O", "O", "O", "O", "O", "O", "O", "O", "O", "O", "O", "O", "O", "O", "O", "O", "O", "O", "O", "O", "O", "O", "O", "O", "O", "O", "O", "O", "O", "O", "Ti", "Ti", "Ti", "Ti", "Ti", "Ti", "Ti", "Ti", "Ti", "Ti", "Ti", "Ba", "Ba", "Ba", "Pb", "Pb", "Pb", "Ba", "Ba", "Pb", "Pb", "Pb", "O", "O", "O", "O", "O", "O", "O", "O", "O", "O", "O", "O", "O", "O", "O", "O", "O", "O", "O", "O", "O", "O", "O", "O", "O", "O", "O", "O", "O", "O", "O", "O", "O", "O", "O", "O", "O", "O", "O", "Sn", "Sn", "Sn", "Sn", "Sn", "Sn", "Sn", "Sn", "Sn", "Sn", "Sn", "Sn", "Sn", "Ca", "Ca", "Ca", "Pb", "Pb", "Pb", "Ca", "Ca", "Ca", "Ca", "Pb", "Pb", "Pb"], "cell": [[5.524, 0.0, 0.0], [0.0, 5.524, 0.0], [0.0, 0.0, 48.868922]], "positions": [[1.37416, 1.387846, 48.86881], [1.37416, 1.387846, 8.024655], [1.37416, 1.387846, 16.049422], [4.149729, 1.387726, 8.024978], [4.149729, 1.387726, 16.049745], [1.374271, 4.136274, 48.868712], [1.374271, 4.136274, 8.024557], [1.374271, 4.136274, 16.049324], [4.14984, 4.136154, 8.02488], [4.14984, 4.136154, 16.049647], [0.000248, 5.523918, 2.006192], [0.000248, 5.523918, 10.030959], [0.000248, 5.523918, 18.055726], [2.761633, 2.762015, 2.006192], [2.761633, 2.762015, 10.030959], [2.761633, 2.762015, 18.055726], [1.37416, 1.387846, 4.012496], [1.37416, 1.387846, 12.037263], [1.37416, 1.387846, 20.06203], [4.149729, 1.387726, 4.012173], [4.149729, 1.387726, 12.03694], [4.149729, 1.387726, 20.061707], [1.374271, 4.136274, 4.012594], [1.374271, 4.136274, 12.037361], [1.374271, 4.136274, 20.062128], [4.14984, 4.136154, 4.012271], [4.14984, 4.136154, 12.037038], [4.14984, 4.136154, 20.061805], [5.523752, 8.2e-05, 6.018575], [5.523752, 8.2e-05, 14.043342], [2.762367, 2.761985, 6.018575], [2.762367, 2.761985, 14.043342], [2.762367, 2.761985, 22.068109], [0.0, 0.0, -0.0], [0.0, 0.0, 8.024767], [0.0, 0.0, 16.049534], [2.762, 2.762, 8.024767], [2.762, 2.762, 16.049534], [0.0, 0.0, 4.012384], [0.0, 0.0, 12.037151], [0.0, 0.0, 20.061918], [2.762, 2.762, 4.012384], [2.762, 2.762, 12.037151], [2.762, 2.762, 20.061918], [2.762056, 5.523994, 2.006192], [2.762056, 5.523994, 10.030959], [2.762056, 5.523994, 18.055726], [0.000102, 2.761954, 2.006192], [0.000102, 2.761954, 10.030959], [0.000102, 2.761954, 18.055726], [2.761944, 6e-06, 6.018575], [2.761944, 6e-06, 14.043342], [5.523898, 2.762046, 6.018575], [5.523898, 2.762046, 14.043342], [5.523898, 2.762046, 22.068109], [1.119544, 1.637755, 23.842755], [1.119544, 1.637755, 32.089159], [1.119544, 1.637755, 40.335563], [3.819202, 1.064429, 24.485402], [3.819202, 1.064429, 32.731806], [3.819202, 1.064429, 40.97821], [3.819202, 1.064429, 0.355692], [1.704798, 4.459571, 23.774018], [1.704798, 4.459571, 32.020422], [1.704798, 4.459571, 40.266826], [4.404456, 3.886245, 24.416664], [4.404456, 3.886245, 32.663068], [4.404456, 3.886245, 40.909472], [4.404456, 3.886245, 0.286954], [0.461019, 5.493671, 26.191311], [0.461019, 5.493671, 34.437715], [0.461019, 5.493671, 42.684119], [2.415199, 2.960465, 26.191311], [2.415199, 2.960465, 34.437715], [2.415199, 2.960465, 42.684119], [1.119544, 1.637755, 28.539866], [1.119544, 1.637755, 36.78627], [1.119544, 1.637755, 45.032674], [3.819202, 1.064429, 27.89722], [3.819202, 1.064429, 36.143624], [3.819202, 1.064429, 44.390028], [1.704798, 4.459571, 28.608604], [1.704798, 4.459571, 36.855008], [1.704798, 4.459571, 45.101412], [4.404456, 3.886245, 27.965958], [4.404456, 3.886245, 36.212362], [4.404456, 3.886245, 44.458766], [5.062981, 0.030329, 22.068109], [5.062981, 0.030329, 30.314513], [5.062981, 0.030329, 38.560917], [5.062981, 0.030329, 46.807321], [3.108801, 2.563535, 30.314513], [3.108801, 2.563535, 38.560917], [3.108801, 2.563535, 46.807321], [0.0, 0.0, 24.12971], [0.0, 0.0, 32.376114], [0.0, 0.0, 40.622518], [2.762, 2.762, 24.12971], [2.762, 2.762, 32.376114], [2.762, 2.762, 40.622518], [2.762, 2.762, 0.0], [0.0, 0.0, 28.252912], [0.0, 0.0, 36.499316], [0.0, 0.0, 44.74572], [2.762, 2.762, 28.252912], [2.762, 2.762, 36.499316], [2.762, 2.762, 44.74572], [2.797158, 5.321304, 26.191311], [2.797158, 5.321304, 34.437715], [2.797158, 5.321304, 42.684119], [5.507278, 2.631169, 26.191311], [5.507278, 2.631169, 34.437715], [5.507278, 2.631169, 42.684119], [2.726842, 0.202696, 22.068109], [2.726842, 0.202696, 30.314513], [2.726842, 0.202696, 38.560917], [2.726842, 0.202696, 46.807321], [0.016722, 2.892831, 30.314513], [0.016722, 2.892831, 38.560917], [0.016722, 2.892831, 46.807321]]}, "structure_after_relaxing_A": {"symbols": ["O", "O", "O", "O", "O", "O", "O", "O", "O", "O", "O", "O", "O", "O", "O", "O", "O", "O", "O", "O", "O", "O", "O", "O", "O", "O", "O", "O", "O", "O", "O", "O", "O", "Ti", "Ti", "Ti", "Ti", "Ti", "Ti", "Ti", "Ti", "Ti", "Ti", "Ti", "Ba", "Ba", "Ba", "Pb", "Pb", "Pb", "Ba", "Ba", "Pb", "Pb", "Pb", "O", "O", "O", "O", "O", "O", "O", "O", "O", "O", "O", "O", "O", "O", "O", "O", "O", "O", "O", "O", "O", "O", "O", "O", "O", "O", "O", "O", "O", "O", "O", "O", "O", "O", "O", "O", "O", "O", "O", "Sn", "Sn", "Sn", "Sn", "Sn", "Sn", "Sn", "Sn", "Sn", "Sn", "Sn", "Sn", "Sn", "Ca", "Ca", "Ca", "Pb", "Pb", "Pb", "Ca", "Ca", "Ca", "Ca", "Pb", "Pb", "Pb"], "cell": [[5.524, 0.0, 0.0], [0.0, 5.524, 0.0], [0.0, 0.0, 48.868922]], "positions": [[1.235177, 1.464271, 48.686535], [1.37416, 1.387846, 8.024655], [1.334153, 1.377477, 16.051461], [4.149729, 1.387726, 8.024978], [4.107007, 1.377371, 16.082962], [1.578683, 4.391793, 48.533466], [1.374271, 4.136274, 8.024557], [1.320874, 4.113438, 16.02646], [4.14984, 4.136154, 8.02488], [4.104082, 4.132453, 16.066834], [0.064846, 5.436725, 2.029968], [0.000248, 5.523918, 10.030959], [0.043133, 5.43793, 18.069959], [2.67362, 2.78454, 2.019056], [2.761633, 2.762015, 10.030959], [2.620802, 2.78703, 18.068536], [1.394676, 1.336945, 4.044708], [1.37416, 1.387846, 12.037263], [1.410805, 1.311404, 20.182526], [4.144179, 1.347481, 3.990794], [4.149729, 1.387726, 12.03694], [4.161735, 1.40745, 19.939876], [1.363949, 4.085365, 4.061035], [1.374271, 4.136274, 12.037361], [1.362201, 4.136128, 20.230379], [4.150355, 4.086324, 3.988144], [4.14984, 4.136154, 12.037038], [4.061702, 4.187201, 20.084377], [5.508002, -0.063298, 6.03529], [5.523752, 8.2e-05, 14.043342], [2.78862, 2.765785, 6.022356], [2.762367, 2.761985, 14.043342], [2.957046, 2.551723, 22.038125], [-0.037548, 0.045524, -0.144593], [0.0, 0.0, 8.024767], [0.04834, 0.015752, 16.063677], [2.762, 2.762, 8.024767], [2.820372, 2.77277, 16.056197], [-0.004482, 0.088833, 3.975555], [0.0, 0.0, 12.037151], [0.028927, 0.048247, 20.112573], [2.728247, 2.812093, 4.039085], [2.762, 2.762, 12.037151], [2.84413, 2.78773, 20.103788], [2.748449, 5.543778, 2.001752], [2.762056, 5.523994, 10.030959], [2.785718, 5.541147, 18.072454], [-0.048431, 2.913791, 2.102824], [0.000102, 2.761954, 10.030959], [0.126033, 2.848235, 18.025467], [2.758416, 0.020608, 6.025871], [2.761944, 6e-06, 14.043342], [5.495688, 2.870508, 6.046299], [5.523898, 2.762046, 14.043342], [5.56807, 2.799674, 21.99625], [1.068394, 1.700621, 23.950159], [1.119544, 1.637755, 32.089159], [1.123166, 1.637125, 40.339646], [3.821733, 1.037503, 24.440603], [3.819202, 1.064429, 32.731806], [3.820126, 1.065789, 40.973639], [4.019688, 1.178042, 0.020142], [1.749742, 4.483157, 23.723546], [1.704798, 4.459571, 32.020422], [1.705292, 4.460448, 40.262013], [4.462262, 3.836844, 24.259343], [4.404456, 3.886245, 32.663068], [4.405603, 3.887399, 40.894961], [4.391898, 3.99245, 0.084637], [0.437608, 5.454843, 26.175362], [0.461019, 5.493671, 34.437715], [0.453907, 5.473288, 42.668069], [2.453168, 2.989601, 26.168579], [2.415199, 2.960465, 34.437715], [2.435076, 2.970299, 42.674603], [1.115704, 1.64824, 28.495898], [1.119544, 1.637755, 36.78627], [1.100136, 1.659828, 44.964229], [3.814822, 1.064876, 27.886701], [3.819202, 1.064429, 36.143624], [3.821263, 1.040039, 44.40042], [1.706641, 4.468155, 28.597117], [1.704798, 4.459571, 36.855008], [1.735103, 4.473585, 45.081696], [4.413621, 3.88293, 27.993134], [4.404456, 3.886245, 36.212362], [4.448768, 3.849638, 44.520405], [5.223205, 0.075739, 22.042146], [5.071782, 0.042415, 30.311361], [5.062981, 0.030329, 38.560917], [5.177652, -0.006412, 46.800703], [3.102172, 2.561058, 30.309221], [3.108801, 2.563535, 38.560917], [3.068735, 2.573827, 46.761586], [0.032411, -0.009169, 24.112548], [0.0, 0.0, 32.376114], [-0.00153, 0.000244, 40.612602], [2.770633, 2.750289, 24.105212], [2.762, 2.762, 32.376114], [2.765804, 2.764617, 40.614135], [2.768774, 2.791103, -0.061532], [-0.003814, 0.003678, 28.246803], [0.0, 0.0, 36.499316], [0.023229, -0.006484, 44.720598], [2.766623, 2.770473, 28.242389], [2.762, 2.762, 36.499316], [2.765158, 2.755583, 44.724269], [2.78345, 5.349786, 26.17776], [2.797158, 5.321304, 34.437715], [2.791174, 5.332289, 42.671466], [5.519394, 2.645571, 26.15221], [5.507278, 2.631169, 34.437715], [5.515046, 2.635055, 42.68597], [2.816668, 0.079363, 21.908199], [2.730757, 0.19911, 30.311452], [2.726842, 0.202696, 38.560917], [2.761974, 0.169522, 46.833991], [0.016508, 2.888951, 30.299984], [0.016722, 2.892831, 38.560917], [0.010104, 2.882902, 46.839888]]}}, "run_times": ["r²SCAN relaxation of a strained layer in the DFT code, 4 runs (20 atoms): 26 to 55 s each on 16 vCPUs (AMD EPYC, Intel Xeon).", "r²SCAN bands and permittivity of a strained layer in the DFT code, 2 runs (20 atoms): 67 to 89 s each on 16 vCPUs (AMD EPYC).", "r²SCAN, HSE06, dielectric-dependent hybrid and spin–orbit levels of a strained layer in the DFT code, 2 runs (20 atoms): 130 to 206 s each on 16 vCPUs (AMD EPYC).", "r²SCAN relaxation of the superlattice (120 atoms): 473 s on 16 vCPUs (Intel Xeon)."]}